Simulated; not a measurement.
{"formula": "BiIrCl6", "space_group": "C2", "property": "Bader charges", "method": {"name": "r²SCAN+rVV10, with Bader's analysis of the density", "program": "our DFT code", "known_error": "In our tests on over 100 crystals, our DFT code's and VASP's mean charges of an element differed by 0.01 e in the median, and by about 0.3 e at most, in perchlorates, where our DFT code's match a calculation with all the electrons."}, "notes": ["A Bader charge is not an oxidation state: in a salt it's usually smaller, and in an alloy it also counts how the atoms share the space.", "Our own script averages the atoms' charges, and gives any maximum of the density on a bond between two like atoms of a non-metal or metalloid to those atoms.", "The values leave out spin–orbit coupling.", "The remaining notes are on the crystal's structure and ground state.", "Without spin–orbit coupling, the gap in r²SCAN+rVV10 of a compound of Pb, Bi or Po can be far wider than the real one, as it is in PbTe and Bi₂Te₃.", "With spin–orbit coupling a gap in r²SCAN+rVV10 is usually too narrow, so it needn't be nearer the real one than the gap without."], "structure": {"cell": {"a": 6.519, "b": 11.321, "c": 6.152, "beta": 110.72}, "sites": [["Bi", "2a", 0, 0, 0], ["Ir", "2a", 0, 0.3318, 0], ["Cl", "4c", 0.2179, 0.3291, 0.7655], ["Cl", "4c", 0.2236, 0.4785, 0.2448], ["Cl", "4c", 0.2278, 0.1879, 0.2484]], "relaxed_in": "r²SCAN+rVV10", "starting_structure": "a calculated one from the Open Quantum Materials Database"}, "values": {"mean_charges_e": {"Bi": 1.74, "Ir": 1.04, "Cl": -0.46}, "mean_basin_volumes_Å3": {"Bi": 20.6, "Ir": 14.9, "Cl": 29.3}}, "ground_state": {"method": "r²SCAN+rVV10", "program": "our DFT code", "energy_above_hull_meV_per_atom": 40, "magnetic_order": "none"}, "run_times": {"this_property": ["Our DFT code, r²SCAN+rVV10 single point with Bader charges (8 atoms, 192 k-points): 42 s on 4 vCPUs (Intel Xeon)."]}}